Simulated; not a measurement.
{"formula": "Ti4AuIn", "space_group": "Cmmm", "property": "plasma frequency and Fermi velocity", "method": {"name": "r²SCAN", "program": "The DFT code and BoltzTraP2 26.3.1", "known_error": "In our tests on 28 metals, its plasma frequencies missed the measured ones by 13% in the median and were mostly too high, most of all in the magnets Fe and FeSn, at 1.7 and 2.6 times the measured."}, "notes": ["BoltzTraP2 interpolated the bands from 848 irreducible k-points. The sums over the Fermi surface are at 300 K, without spin–orbit coupling. The plasma frequency is Drude's, unscreened. All electrons are taken to have one mean free path λ, which isn't calculated. Correlations that make electrons heavier are left out."], "values": {"plasma_frequency_eV": 3.23, "rms_fermi_velocity_1e5_m_per_s": 3.35, "resistivity_times_mean_free_path_1e-16_ohm_m2": 17.6, "lowest_plasma_frequency_eV": 3.15, "highest_plasma_frequency_eV": 3.32, "resistivity_times_mean_free_path_along_best_axis_1e-16_ohm_m2": 15.5, "resistivity_times_mean_free_path_along_worst_axis_1e-16_ohm_m2": 20.5}, "structure": {"cell": {"a": 4.011, "b": 13.15, "c": 4.002}, "sites": [["Ti", "4i", 0, 0.3259, 0], ["Ti", "4j", 0, 0.1737, 0.5], ["Au", "2a", 0, 0, 0], ["In", "2c", 0.5, 0, 0.5]], "relaxed_in": "r²SCAN", "starting_structure": "a calculated one from the Alexandria database"}, "ground_state": {"method": "r²SCAN", "program": "dft", "energy_above_hull_meV_per_atom": 56, "magnetic_order": "none"}, "notes_on_the_results": {"notes": ["The plasma frequency is 3.32 eV along a, 3.23 along b and 3.15 along c, with a root mean square of 3.23. On their own k-mesh, these sums have 0.63 states per eV and atom at the Fermi level.", "The resistivity times λ is 15.5 × 10⁻¹⁶ Ω m² along a, 17.4 along c and 20.5 along b, with a harmonic mean of 17.6."]}, "run_times": {"this_property": ["r²SCAN single point with band energies (6 atoms, 400 k-points, bands at 132 k-points): 18 s on 4 vCPUs (AMD EPYC).", "r²SCAN single point with band energies, 4 runs (6 atoms, 400 k-points): from 8 s (bands at 335 k-points) to 10 s (bands at 848 k-points) on 16 vCPUs (AMD EPYC), summing to 35 s.", "BoltzTraP2, band interpolation and Boltzmann transport, 3 runs (6 atoms, 6 bands): from 3 s (132 irreducible k-points) to 6 s (848 irreducible k-points) on 4 vCPUs (Intel Xeon), summing to 13 s.", "Together these used 11 vCPU-minutes."]}}